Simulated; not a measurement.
{"formula": "TiVF6", "space_group": "R-3", "property": "band gap", "method": {"name": "HSE06, without phonons or spin–orbit coupling", "program": "dft", "known_error": "In our tests on 44 magnetic insulators of 3d metals, HSE06 missed the measured gap, mostly an edge of absorption, by 0.7 eV on average, and was usually too wide."}, "notes": ["HSE06 can hold up moments and open a false gap in a compound that is really a metal, as many with one d electron or a mixed valence are.", "Coordinates of k are in the reciprocal axes of the conventional cell.", "The remaining notes are on the crystal's structure and ground state.", "r²SCAN+U can choose the wrong magnetic order, or give one to a crystal that really has none."], "structure": {"cell": {"a": 5.308, "c": 13.62}, "sites": [["Ti", "3a", 0, 0, 0], ["V", "3b", 0, 0, 0.5], ["F", "18f", 0.0127, 0.421, 0.7468]], "relaxed_in": "r²SCAN+U (U = 1.4 eV on Ti and 1 eV on V)", "starting_structure": "a calculated one from the Alexandria database"}, "values": {"band_gap_eV": 1.37, "gap_type": "direct", "valence_top_at": "zone-boundary point k = (0, 0, 1.5)", "conduction_bottom_at": "zone-boundary point k = (0, 0, 1.5)", "least_direct_gap_eV": 1.37, "sizes_of_the_largest_moments_within_atomic_spheres_μB": {"V": 2.16, "Ti": 0.13}}, "ground_state": {"method": "r²SCAN+U", "program": "dft", "energy_above_hull_meV_per_atom": 0, "band_gap_eV": 0.75, "magnetic_order": "ferromagnetic"}, "notes_on_the_results": {"notes": ["Both edges belong to the majority spin.", "The valence bands are as high at the zone-boundary point k = (0.5, 0, 0.5), to within 0.01 eV."]}, "run_times": {"this_property": ["HSE06 single point with band energies (8 atoms, 4×4×4 k-mesh, bands at 1 k-point, spin-polarised): 21 s on 16 vCPUs (AMD EPYC)."]}}